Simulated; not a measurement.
{"formula": "SrCaMgSbAs", "space_group": "Cmc2_1", "property": "point defect", "of": {"defect": "Er on Ca's site"}, "method": {"name": "HSE06 supercell at one k-point, with the atoms held where r²SCAN+rVV10 left them after a search in PBEsol, and corrected for its size, with the 4f electrons of Er held in the core, as many as Er³⁺ has", "program": "VASP 6.6.1, with our DFT code for the band gap and the permittivities, and pydefect 0.10.1 for the correction", "known_error": "This sort of defect wasn't checked systematically, but donors' levels deeper than 0.1 eV were 0.3 eV from measured ones on average, and anion vacancies' 0.5 eV; any level at which the 4f shell of Er gains or loses an electron is missing, and so is any charge that needs one."}, "notes": ["Charges from +1 to −1 were calculated, in a supercell of 50 atoms whose images lie 11.7 Å apart. There, at one mean-value k-point, away from Γ, VASP relaxed ten defect structures with PBEsol, and then, with r²SCAN+rVV10, the best at each charge that the defect held. A relaxation stops, often at its first step in the second functional, once it is predicted to gain under 4 meV more in the first or 8 meV in the second, and that gain is counted. One that runs out of steps may have up to 50 meV left. The size correction (after Kumagai and Oba) uses a static permittivity of 13.5 to 15.1 by axis.", "Only the nearest neighbours are listed, so longer bonds may be left out.", "A shallow level's depth isn't the hybrid's own, since the model takes its mass and permittivity from the study in r²SCAN.", "The remaining notes are on the crystal's structure and ground state.", "The gap in r²SCAN+rVV10 is typically 20 to 30% too narrow, by our tests.", "With spin–orbit coupling a gap in r²SCAN+rVV10 is usually too narrow, so it needn't be nearer the real one than the gap without."], "caution": "Some of these results are doubtful; see the notes after them.", "values": {"host_band_gap_eV": 1.56, "stable_charges": [1, 0], "transition_levels": [{"charges": "+1/0", "above_valence_band_eV": 1.54, "below_conduction_band_eV": 0.02, "kind": "shallow donor"}]}, "structure": {"cell": {"a": 4.494, "b": 17.094, "c": 7.605}, "sites": [["Sr", "4a", 0, 0.2106, 0], ["Ca", "4a", 0, 0.0344, 0.3557], ["Mg", "4a", 0, 0.4036, 0.1879], ["Sb", "4a", 0, 0.4348, 0.5639], ["As", "4a", 0, 0.1676, 0.5975]], "relaxed_in": "r²SCAN+rVV10", "starting_structure": "a calculated one from the Open Quantum Materials Database"}, "ground_state": {"method": "r²SCAN+rVV10", "program": "our DFT code", "energy_above_hull_meV_per_atom": 0, "magnetic_order": "none"}, "notes_on_the_results": {"notes": ["VASP then ran HSE06 on two of the defect's structures and on the perfect cell, with the atoms held. Those are the states that were stable in r²SCAN or might become so, and the hybrid hasn't tested any other charge. The valence-band top is the perfect cell's highest level, moved by r²SCAN's step from its k-point to the true top, and the gap of 1.6 eV is HSE06's by our DFT code. These values leave out spin–orbit coupling, which narrows the ground state's gap by 0.14 eV.", "As the Fermi level rises through the gap, the defect's charge goes from +1 to 0. (+1/0) is shallow: no deeper state of its electron was found, and a hydrogen-like model with a calculated band mass of 0.33 free-electron masses binds it by roughly 0.022 eV. No negative state was found to be stable in the gap.", "Counting from the valence-band top, the study from r²SCAN+rVV10's energies, in the same gap, has (+1/0) shallow, about 0.022 eV from the conduction-band bottom by a hydrogen-like model.", "At a charge of +1, it has 1 As at 2.80 Å, 4 Sb at 3.14 Å and 4 Mg at 3.42 to 3.57 Å, where Ca had 1 As at 2.93 Å, 4 Sb at 3.20 to 3.23 Å and 4 Mg at 3.42 to 3.54 Å.", "The 4f electrons of Er are held in the core, so any band edge, level or trapping that they would bring is left out. At a charge of −1 the extra electrons spread widely from each of the search's usual starting structures that settled in PBEsol, whose conduction band lies too low. So four distorted starting structures were relaxed again at a k-point where that band lies 0.13 eV higher. None gave a settled structure with those electrons localised in the gap. A DX centre isn't ruled out."]}, "run_times": {"this_property": ["Our DFT code, r²SCAN single point, 2 runs (10 atoms): 16 s (45 k-points) and 40 s (160 k-points) on 4 vCPUs (Intel Xeon).", "Our DFT code, r²SCAN single point with band energies, 2 runs (10 atoms, 45 k-points): 20 s (bands at 8 k-points) and 54 s (bands at 62 k-points) on 4 vCPUs (Intel Xeon).", "Our DFT code, HSE06 single point with band energies (10 atoms, 48 k-points, bands at 1 k-point): 2.4 min on 16 vCPUs (Intel Xeon).", "Our DFT code, r²SCAN single point with band energies (10 atoms, 80 k-points, bands at 4 k-points): 21 s on 4 vCPUs (Intel Xeon).", "Our DFT code, r²SCAN DFPT Γ-point phonons, permittivity and Born charges with their ground state (10 atoms, 80 k-points, further k-points of its own for the field's response): 56 s on 16 vCPUs (AMD EPYC).", "pydefect, finite-size charge corrections, 11 runs: 2 to 3 s each on 4 vCPUs, summing to 24 s.", "Its runs, timed or not, include those on the perfect crystal, and the semilocal search for the defect's structures."]}}